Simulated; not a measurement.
{"formula": "CuMgRhF6", "space_group": "P4_2nm", "property": "large polarons", "method": {"name": "r²SCAN, by Fröhlich's model and Feynman's solution of it, from the band masses, the Born charges and the vibrations at Γ", "program": "dft", "known_error": "In our tests on six simple semiconductors and halides, the electrons' coupling lay within 20% of the value that follows from measurements in five (listed by Devreese, arXiv:cond-mat/0004497) and was half of it in CuCl (whose measured phonon we took from memory), and holes, edges of d or f bands and compounds of Pb, Bi or Po weren't tested."}, "notes": ["Masses are in electron masses, at the polar phonons' energy from each band edge, and α is the Fröhlich coupling. The model leaves out short-range forces, which can trap a carrier whatever its α.", "The remaining notes are on the crystal's structure and ground state.", "r²SCAN puts Cu's and Ag's filled d levels too high, so such a compound's gap is typically 1 to 2 eV too narrow, and can close."], "caution": "Some of these results are doubtful; see the notes after them.", "structure": {"cell": {"a": 4.743, "c": 9.465}, "sites": [["Cu", "2a", 0, 0, 0], ["Mg", "2a", 0, 0, 0.3308], ["Rh", "2a", 0, 0, 0.6656], ["F", "4c", 0.1903, 0.1903, 0.4995], ["F", "4c", 0.1988, 0.1988, 0.1718], ["F", "4c", 0.2032, 0.2032, 0.8253]], "relaxed_in": "r²SCAN", "starting_structure": "a calculated one from the Alexandria database"}, "values": {"electron_frohlich_coupling": 1.51, "electron_polaron_binding_meV": 61, "electron_polaron_mass_m_e": 4.6, "hole_frohlich_coupling": null, "hole_polaron_binding_meV": null, "hole_polaron_mass_m_e": null, "mean_longitudinal_polar_phonon_meV": 39}, "ground_state": {"method": "r²SCAN", "program": "dft", "energy_above_hull_meV_per_atom": 109, "magnetic_order": "none"}, "notes_on_the_results": {"notes": ["ε∞ is 9.02 and ε₀ is 14.2, and 1/ε∞ − 1/ε₀, as a mean over directions, is 0.0419. The longitudinal polar modes that screen most lie between 18 and 64 meV. One mean stands for them only roughly.", "Electrons, at A: the conductivity mass is 3.4, and α uses ⟨√m⟩² = 3.3. Summed over the polar modes, α is 1.51, and with a mean phonon of 40 meV the length √(ħ/2mω) is 5.4 Å. The polaron is bound by 61.2 meV, and its mass is 4.6. By direction and band, the masses run from about 1.9 to 6.3 or more, so one mass stands for them only roughly. So heavy a carrier, with so short a length, may really be a small polaron, which this model doesn't describe.", "Holes, at Z: by our interpolation, one of their bands is flat, or curves the other way, in some direction, so no mass is given, and the model isn't applied.", "Each band within 0.12 eV of an edge is calculated out to 0.4 Å⁻¹ from it, and interpolated smoothly between the calculated directions. The conductivity mass is from the carriers' mean squared speed in those bands, by Boltzmann's weights. Their kT is set to two fifths of the phonons' energy, so that a parabolic band's current would be carried at that energy.", "For the coupling and the range of masses, a band is taken as a parabola in each direction, which understates α and the polaron's mass where it flattens further out. Where it doesn't reach the phonons' energy, the parabola is fitted where it comes nearest to that, and is rough. In the coupling, a split-off band counts by its Boltzmann factor at 300 K, or is left out if it's over 0.04 eV away and flat in some direction. A polaron's mass is the conductivity mass times the factor that Feynman's whole solution gives for the ellipsoid that best fits its band.", "With so narrow a calculated gap, ε∞ and a light band's mass can be far off, and the polarons' values with them."]}, "run_times": {"this_property": ["r²SCAN DFPT Γ-point phonons, permittivity and Born charges with their ground state (18 atoms, 192 k-points, further k-points of its own for the field's response): 6.3 min on 16 vCPUs (Intel Xeon).", "r²SCAN single point with band energies, 2 runs (18 atoms, 100 k-points, bands at 49 k-points): 11 s each on 16 vCPUs (Intel Xeon).", "r²SCAN single point with band energies, 2 runs (18 atoms, 100 k-points): 35 s (bands at 20 k-points) and 37 s (bands at 27 k-points) on 4 vCPUs (Intel Xeon).", "Together these used 1.9 vCPU-hours."]}}